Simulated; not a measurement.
{"formula": "CaPrO(BO3)", "space_group": "Pnma", "property": "relaxed structure and formation energy", "method": {"name": "r²SCAN", "program": "our DFT code", "known_error": "On compounds of trivalent lanthanides with 4f in the core in our tests, it missed measured volumes by 1.5% and five formation enthalpies by 0.1 eV per atom on average. Its competing phases and elements may have used any of our builds. Put on one zero, their energies agreed within 0.13 meV per atom in nine of ten, but about one magnetic run in fifty ended in another state."}, "notes": ["A learned potential took the relaxation's first steps, and DFT finished it. No distortion of lower symmetry was looked for, except any that an order of spins or orbitals brings, so the crystal may be unstable against one.", "The hull is built from a list of measured and predicted phases of these elements, in the same method. Most of those were relaxed by a learned potential and then loosely by DFT, which in a few left the potential's cell as it was.", "A label such as O1 counts that element's sites, in the structure's order.", "Our list of phases has no other structure of this formula, so none was compared.", "Pr is calculated as trivalent, with its 4f electrons held in the core, so their moment and levels are left out. Its PAW file is pslibrary's, regenerated with an added f projector that was set by agreement with VASP.", "Holding 4f in the core leaves false steps in formation energy from one lanthanide to the next. In our tests against measurement, and relative to La₂O₃, the sesquioxides in plain r²SCAN are bound too weakly by 0.4 eV for each Pr, 0.25 for Nd and 0.1 for Sm, and too strongly by up to 0.1 for Tb to Er and 0.2 for Tm. Gd's and Lu's, with 4f in the valence, are 0.15 and 0.2 too weak on that scale. The steps are smaller in alloys. The energy above the hull mostly cancels these steps. A frozen 4f shell overstates the lanthanides' contraction. In our r²SCAN tests against measured cells, insulators' volumes were typically 2% too large with Pr or Nd and 1 to 2% too small with Dy to Tm, against 0.5% too large with Y, La or Lu. Pr's filled 4f level can really lie above the anions' bands, and narrow the gap greatly. Pr₂O₃'s measured optical gap is 3.9 eV (quoted by Boust et al., arXiv:2110.00400), while in our test HSE06 gave 5.3 with Pr's 4f shell frozen.", "The gap in r²SCAN is usually too narrow, unless a real 4f level lies inside it."], "structure": {"cell": {"a": 10.588, "b": 3.749, "c": 9.992}, "sites": [["Ca", "4c", 0.0791, 0.25, 0.185], ["Pr", "4c", 0.1234, 0.25, 0.5857], ["B", "4c", 0.1924, 0.25, 0.8708], ["O", "4c", 0.0648, 0.25, 0.837], ["O", "4c", 0.2282, 0.25, 0.0041], ["O", "4c", 0.2816, 0.25, 0.7681], ["O", "4c", 0.5009, 0.25, 0.1116]], "relaxed_in": "r²SCAN", "before_relaxation": {"source": "a guess, made by putting other elements into another crystal's structure, and relaxing or resizing it with learned potentials", "space_group": "Pnma", "cell": {"a": 10.643, "b": 3.732, "c": 9.876}, "sites": [["Ca", "4c", 0.0797, 0.25, 0.1846], ["Pr", "4c", 0.123, 0.25, 0.5849], ["B", "4c", 0.1915, 0.25, 0.8704], ["O", "4c", 0.0649, 0.25, 0.8373], ["O", "4c", 0.2283, 0.25, 0.0045], ["O", "4c", 0.2791, 0.25, 0.7659], ["O", "4c", 0.4996, 0.25, 0.1114]]}}, "values": {"formation_energy_eV_per_atom": -3.253, "energy_above_hull_meV_per_atom": 21, "band_gap_eV": 4.41, "gap_is_direct": true, "least_direct_gap_eV": 4.41, "density_g_per_cm3": 4.28, "volume_Å3_per_atom": 14.16, "magnetic_order_without_4f_moments": "none", "dimensions_of_bonding": 3, "is_polar": false, "nearest_neighbours_Å": {"B–O": 1.38, "Ca–O": 2.2, "Pr–O": 2.3}, "neighbours": {"Ca": "6 O at 2.20 to 2.53 Å [CaO₆ octahedron, uneven bonds, angles 80 to 110°]", "Pr": "7 O at 2.30 to 2.59 Å", "B": "3 O (1 at 1.38 and 2 at 1.39 Å)", "O1 and O3": "1 B at 1.39 Å, 2 Ca at 2.43 to 2.53 Å and 1 Pr at 2.47 to 2.59 Å", "O2": "1 B at 1.38 Å, 1 Ca at 2.40 Å and 2 Pr at 2.58 Å", "O4": "1 Ca at 2.20 Å and 3 Pr (2 at 2.30 and 1 at 2.36 Å)"}, "shortest_distances_of_other_pairs_Å": {"Pr–Pr": 3.64, "Ca–Pr": 3.66, "Ca–Ca": 3.75}, "lowest_mixture_of_other_formulas": [{"formula": "Ca4PrO(BO3)3", "space_group": "Cm", "share_of_atoms": 0.643, "formation_energy_eV_per_atom": -3.197}, {"formula": "Pr2O3", "space_group": "Ia-3", "share_of_atoms": 0.179, "formation_energy_eV_per_atom": -3.548, "structure_is_from": "the Materials Project"}, {"formula": "PrBO3", "space_group": "Pnma", "share_of_atoms": 0.179, "formation_energy_eV_per_atom": -3.277, "structure_is_from": "the Materials Project"}], "energy_above_that_mixture_meV_per_atom": 21}, "notes_on_the_results": {"notes": ["Through its 6 O, Ca shares edges with 2 Ca and 4 Pr, and corners with 1 Pr and 5 B. Through its 7 O, Pr shares edges with 4 Ca, 4 Pr and 1 B, and corners with 1 Ca and 2 B. Through its 3 O, B shares an edge with 1 Pr, and corners with 5 Ca and 2 Pr.", "The formation energy is relative to fcc Ca, double hcp Pr, α-rhombohedral B and O₂ molecules.", "The relaxed crystal is itself among the listed phases, one built by analogy with a form of CaYBO₄.", "No moments survive from a start with parallel spins.", "The band gap is direct, at Γ."]}, "run_times": {"relaxation_and_ground_state": ["The learned potential PET-OMat, first guess at the structure, which DFT may not use (28 atoms): 9 s on 4 vCPUs (Intel Xeon).", "Our DFT code, r²SCAN single point (28 atoms, 24 k-points, spin-polarised): 38 s on 4 vCPUs (Intel Xeon).", "Our DFT code, r²SCAN single point (28 atoms, 96 k-points): 13 s on 16 vCPUs (Intel Xeon).", "Our DFT code, r²SCAN relaxation (28 atoms, 24 k-points, 7 steps): 12 s on 16 vCPUs (Intel Xeon).", "Our DFT code, r²SCAN single point with band energies (28 atoms, 24 k-points, bands at 66 k-points): 21 s on 16 vCPUs (Intel Xeon).", "Our DFT code, r²SCAN single point with band energies (28 atoms, 24 k-points, bands at 4 k-points): 24 s on 4 vCPUs (Intel Xeon).", "Together these used 17 vCPU-minutes."]}}